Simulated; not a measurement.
{"material": "amorphous Si₇₅Al₂₅ oxynitride with 13% N", "family": "silicate glasses and oxynitrides", "design": {"base": "Si", "second": "Al", "second_percent": 25, "third": null, "third_percent": 0, "fourth": null, "fourth_percent": 0, "nitrogen": 13}, "nominal_atomic_percent": {"Al": 9.06, "N": 8.29, "O": 55.48, "Si": 27.17}, "method": "One cell of this glass, which learned potentials quenched from the melt and DFT then relaxed. One cell's values scatter about the glass's. Springs kept the hot anions from pairing. So fast a quench leaves more disorder than a real glass has, and the composition may really crystallise or unmix. VASP then calculated the cells in r²SCAN+rVV10 at one k-point, without spin. A cell counts as relaxed if no force is over 0.15 eV/Å. A learned potential proposes how the ions follow a strain or a field, and directions in which it slides are pinned. That can leave one cell's modulus a fifth too high. The moduli are Voigt's averages, an upper bound. Neighbours are counted within 1.32 times the cation's usual distance to its three nearest anions, and their means are over the cations. The mean bond length averages each kind of bond's median. The formation energy is from the elements' crystals and molecules, whose runs had their own cutoff and k-meshes, with no correction. The electrons' responses are plain r²SCAN's. The spectrum is of independent electrons on a finer mesh, with the empty bands raised by HSE06's shift. Tauc's line is fitted where α is 30,000 to 200,000 per cm, and no gap is given where it ends well below the cells' lowest transitions. The index is at 633 nm, from ε∞ in a finite field, with that spectrum's dispersion.", "check_against_measurements": {"summary": "Against measurements on dense films and bulk glasses of oxides and oxynitrides, this method's mean error, and its root-mean-square error in a change, were: density 1% low and 5% (45 cases); Young's modulus 18% low and 21% (29 cases); index 1% high and 3% (34 cases); dielectric constant κ 3% low and 37% (76 cases); Tauc gap 13% low and 23% (31 cases, and 1 with no value). Over amorphous materials of all sorts, they were 1% high and 2% for 50 bond lengths, and 1% high and 13% for 53 coordination numbers. No formation energy or thermal conductivity was compared.", "properties": {"density": {"bar": "met", "least_change_taken_as_resolved": "12%"}, "Young's modulus": {"bar": "missed, with an error in a change of 21% (23% among films), against a bar of 11% and 64% for predicting no change", "least_change_taken_as_resolved": "26%"}, "refractive index": {"bar": "missed, with an error in a change of 4.1% among films, against a bar of 3.5% and 19% for predicting no change", "least_change_taken_as_resolved": "7%"}, "dielectric constant κ": {"bar": "missed, with an error in a change of 37% (45% among films), against a bar of 15% and 90% for predicting no change", "least_change_taken_as_resolved": "45%"}, "Tauc gap": {"bar": "missed, with an error in a change of 23%, against a bar of 9% and 39% for predicting no change", "least_change_taken_as_resolved": "26%"}, "mean bond length": {"bar": "missed, with an error in a change of 2.7% among films, against a bar of 2% and 22% for predicting no change", "least_change_taken_as_resolved": "4%"}, "mean coordination number": {"bar": "missed, with an error in a change of 13% (15% among films), against a bar of 10% and 69% for predicting no change", "least_change_taken_as_resolved": "17%"}}}, "atoms_in_the_cell": {"Al": 9, "N": 9, "O": 56, "Si": 28}, "density_g_per_cm3": 2.405, "youngs_modulus_gpa": 85.943, "mean_coordination": 4.081, "mean_bond_length_angstrom": 1.68, "formation_energy_ev_per_atom": -2.68, "bulk_modulus_gpa": 73.148, "shear_modulus_gpa": 32.949, "failures": [], "structure_from_the_learned_potential": {"cubic_cell_side_angstrom": 11.231, "positions_angstrom": {"Al": [[2.01, 4.512, 8.725], [2.323, 4.753, 0.586], [10.019, 0.607, 0.563], [9.526, 1.037, 3.694], [7.517, 5.558, 2.509], [10.661, 9.454, 10.8], [8.701, 6.384, 8.314], [2.146, 7.933, 10.73], [1.719, 7.336, 2.128]], "N": [[5.96, 6.624, 2.576], [0.074, 7.963, 7.038], [7.814, 0.282, 4.037], [0.577, 8.403, 9.847], [3.898, 8.192, 9.957], [10.117, 2.433, 0.83], [0.26, 10.822, 0.485], [4.1, 4.782, 1.191], [3.207, 6.662, 3.058]], "O": [[5.502, 0.777, 1.098], [2.038, 7.954, 5.004], [7.014, 9.441, 2.191], [0.092, 4.764, 0.202], [11.077, 0.646, 4.268], [9.116, 7.448, 5.352], [1.962, 6.482, 0.565], [4.178, 10.248, 5.746], [5.172, 8.747, 7.667], [2.617, 8.53, 7.503], [10.339, 6.082, 9.097], [5.435, 5.352, 10.128], [6.318, 7.6, 0.244], [9.446, 2.678, 4.082], [0.413, 3.812, 9.026], [4.459, 10.668, 3.163], [7.636, 6.46, 9.591], [9.085, 0.228, 2.015], [7.003, 0.98, 10.119], [6.442, 9.718, 10.193], [11.23, 7.381, 2.586], [4.748, 7.817, 5.172], [4.246, 6.369, 7.859], [9.311, 9.96, 6.198], [7.395, 0.866, 6.444], [3.24, 5.699, 5.542], [2.559, 0.702, 4.57], [6.951, 2.919, 4.822], [4.724, 9.477, 0.91], [7.461, 5.38, 4.463], [0.164, 3.968, 2.714], [1.362, 10.204, 3.047], [2.893, 0.09, 1.162], [5.5, 4.612, 6.308], [3.017, 4.334, 10.191], [7.323, 5.161, 0.723], [8.354, 7.168, 2.258], [1.092, 10.143, 5.789], [7.432, 2.583, 0.828], [9.725, 8.475, 0.655], [5.174, 2.801, 10.682], [9.38, 9.268, 3.218], [1.632, 6.249, 8.721], [1.788, 3.108, 0.991], [5.118, 4.524, 3.664], [9.997, 5.191, 4.55], [9.113, 4.136, 10.376], [7.86, 10.491, 8.253], [8.887, 4.371, 2.221], [9.133, 10.735, 10.518], [3.113, 4.019, 7.502], [8.571, 5.374, 6.904], [2.003, 8.836, 1.087], [5.211, 1.203, 4.854], [6.763, 9.562, 5.888], [8.879, 8.028, 7.891]], "Si": [[3.925, 7.896, 8.266], [1.558, 10.41, 1.431], [9.846, 8.075, 2.188], [9.691, 8.411, 6.57], [0.248, 3.372, 1.187], [1.179, 11.048, 4.431], [5.236, 9.076, 6.09], [7.842, 10.541, 6.654], [3.349, 7.062, 4.692], [6.244, 1.778, 0.067], [8.737, 3.52, 0.658], [7.627, 10.758, 9.787], [4.063, 0.122, 4.578], [6.16, 4.311, 4.876], [1.48, 8.676, 6.345], [8.191, 10.351, 2.887], [4.531, 5.664, 2.554], [0.368, 7.267, 8.643], [6.823, 1.303, 4.978], [8.805, 5.863, 5.409], [4.399, 10.922, 1.578], [10.624, 4.629, 9.945], [9.995, 4.005, 3.476], [4.03, 5.134, 6.827], [6.717, 6.053, 10.757], [6.802, 7.866, 1.907], [4.525, 4.261, 10.888], [5.244, 8.819, 10.775]]}}, "structure_relaxed_by_dft": {"cubic_cell_side_angstrom": 11.23, "positions_angstrom": {"Al": [[2.006, 4.512, 8.734], [2.349, 4.753, 0.599], [10.022, 0.624, 0.557], [9.521, 1.056, 3.674], [7.511, 5.56, 2.533], [10.655, 9.462, 10.798], [8.7, 6.397, 8.321], [2.134, 7.915, 10.726], [1.719, 7.337, 2.128]], "N": [[5.964, 6.632, 2.581], [0.075, 7.96, 7.031], [7.807, 0.301, 4.007], [0.57, 8.404, 9.848], [3.891, 8.183, 9.953], [10.094, 2.457, 0.838], [0.261, 10.829, 0.482], [4.126, 4.78, 1.181], [3.208, 6.657, 3.048]], "O": [[5.506, 0.758, 1.111], [2.043, 7.955, 4.999], [7.028, 9.443, 2.165], [0.051, 4.798, 0.209], [11.071, 0.638, 4.235], [9.089, 7.464, 5.357], [1.968, 6.47, 0.568], [4.181, 10.245, 5.746], [5.178, 8.741, 7.659], [2.616, 8.526, 7.498], [10.336, 6.09, 9.087], [5.464, 5.319, 10.111], [6.315, 7.572, 0.246], [9.468, 2.687, 4.113], [0.411, 3.819, 9.043], [4.461, 10.647, 3.17], [7.664, 6.477, 9.619], [9.1, 0.222, 2.004], [6.991, 0.959, 10.127], [6.45, 9.687, 10.197], [0.002, 7.37, 2.59], [4.751, 7.808, 5.164], [4.252, 6.369, 7.856], [9.318, 9.971, 6.201], [7.395, 0.865, 6.431], [3.242, 5.7, 5.54], [2.558, 0.706, 4.561], [6.954, 2.922, 4.814], [4.735, 9.451, 0.919], [7.451, 5.391, 4.478], [0.157, 4.0, 2.716], [1.378, 10.19, 3.043], [2.903, 0.077, 1.152], [5.496, 4.609, 6.307], [3.022, 4.335, 10.193], [7.345, 5.132, 0.73], [8.359, 7.161, 2.258], [1.095, 10.143, 5.779], [7.415, 2.576, 0.842], [9.726, 8.48, 0.66], [5.162, 2.774, 10.674], [9.378, 9.262, 3.225], [1.635, 6.254, 8.727], [1.765, 3.127, 0.988], [5.136, 4.523, 3.649], [9.988, 5.213, 4.563], [9.095, 4.13, 10.36], [7.842, 10.488, 8.247], [8.87, 4.371, 2.255], [9.134, 10.729, 10.514], [3.109, 4.018, 7.507], [8.561, 5.384, 6.917], [1.993, 8.825, 1.078], [5.208, 1.208, 4.847], [6.77, 9.556, 5.87], [8.875, 8.04, 7.897]], "Si": [[3.925, 7.898, 8.261], [1.557, 10.403, 1.423], [9.847, 8.07, 2.193], [9.687, 8.419, 6.573], [0.223, 3.405, 1.185], [1.178, 11.047, 4.419], [5.241, 9.069, 6.078], [7.842, 10.54, 6.649], [3.349, 7.06, 4.68], [6.24, 1.762, 0.076], [8.699, 3.553, 0.667], [7.627, 10.74, 9.786], [4.061, 0.121, 4.579], [6.159, 4.309, 4.877], [1.478, 8.676, 6.339], [8.198, 10.351, 2.88], [4.541, 5.672, 2.545], [0.368, 7.274, 8.64], [6.825, 1.304, 4.966], [8.792, 5.876, 5.42], [4.402, 10.9, 1.584], [10.605, 4.639, 9.944], [9.996, 4.018, 3.497], [4.025, 5.132, 6.827], [6.731, 6.033, 10.76], [6.807, 7.864, 1.907], [4.534, 4.245, 10.877], [5.242, 8.797, 10.773]]}}, "run_times": ["melt and quench on the learned potential PET-MAD-S 1.6 (with VASP's single points, to correct its pressure), 6 runs (97 to 102 atoms): 6,839 to 7,960 s each on 4 vCPUs (AMD EPYC).", "r²SCAN+rVV10 relaxation in VASP, 6 runs (97 to 102 atoms): 303 to 1,054 s each on 16 vCPUs (AMD EPYC, Intel Xeon).", "r²SCAN response to a field in VASP, 4 runs (97 to 102 atoms): 682 to 2,407 s each on 16 vCPUs (AMD EPYC, Intel Xeon).", "r²SCAN response to a field in VASP (again, by damped steps, as the Born charges had missed their sum rule), 2 runs (102 atoms): 2,057 to 2,162 s each on 16 vCPUs (AMD EPYC).", "r²SCAN+rVV10 force constants in VASP, 4 runs (97 to 102 atoms): 551 to 771 s each on 16 vCPUs (AMD EPYC, Intel Xeon).", "r²SCAN+rVV10 elastic constants in VASP, 6 runs (97 to 102 atoms): 564 to 1,145 s each on 16 vCPUs (AMD EPYC, Intel Xeon).", "HSE06 levels in VASP, 4 runs (97 to 102 atoms): 154 to 241 s each on 16 vCPUs (AMD EPYC).", "r²SCAN optical spectrum in VASP, 4 runs (97 to 102 atoms): 500 to 697 s each on 16 vCPUs (AMD EPYC)."]}